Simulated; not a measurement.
{"formula": "KAlO2", "space_group": "Pbca", "property": "Bader charges", "method": {"name": "r²SCAN, with Bader's analysis of the density", "program": "our DFT code", "known_error": "In our tests on over 100 crystals, our DFT code's and VASP's mean charges of an element differed by 0.01 e in the median, and by about 0.3 e at most, in perchlorates, where our DFT code's match a calculation with all the electrons."}, "notes": ["A Bader charge is not an oxidation state: in a salt it's usually smaller, and in an alloy it also counts how the atoms share the space.", "Our own script averages the atoms' charges, and gives any maximum of the density on a bond between two like atoms of a non-metal or metalloid to those atoms.", "The remaining notes are on the crystal's structure and ground state.", "The gap in r²SCAN is typically 20 to 30% too narrow, by our tests."], "structure": {"cell": {"a": 5.418, "b": 10.884, "c": 15.468}, "sites": [["K", "8c", 0.2018, 0.2386, 0.1851], ["K", "8c", 0.246, 0.0101, 0.562], ["Al", "8c", 0.2179, 0.2378, 0.4364], ["Al", "8c", 0.2437, 0.0076, 0.8115], ["O", "8c", 0.0508, 0.5162, 0.2216], ["O", "8c", 0.073, 0.7132, 0.0163], ["O", "8c", 0.1747, 0.5968, 0.3949], ["O", "8c", 0.1965, 0.1576, 0.8504]], "relaxed_in": "r²SCAN", "starting_structure": "a measured one from the Crystallography Open Database"}, "values": {"mean_charges_e": {"K": 0.84, "Al": 2.56, "O": -1.7}, "mean_basin_volumes_Å3": {"K": 18.3, "Al": 3.5, "O": 17.6}}, "ground_state": {"method": "r²SCAN", "program": "our DFT code", "energy_above_hull_meV_per_atom": 0, "magnetic_order": "none"}, "run_times": {"this_property": ["Our DFT code, r²SCAN single point with Bader charges (64 atoms, 48 k-points): 32 s on 16 vCPUs (AMD EPYC)."]}}